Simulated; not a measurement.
{"formula": "HoCrTeO6", "space_group": "P-31c", "property": "lattice thermal conductivity", "of": {"temperature_K": 600}, "method": {"name": "the phonons' Boltzmann equation with three-phonon, four-phonon and isotope scattering but none by spins, and wave-like tunnelling between branches, on forces from r²SCAN+U", "program": "Our DFT code, phono3py 4.13 and FourPhonon 1.3, with our own scripts for the force constants", "known_error": "In our test of r²SCAN near 300 K on 44 crystals that are bonded in three dimensions, it lay typically 13% above single crystals' measured values and 50% above polycrystals', and one in ten was off by a factor of 2. None of those was a metal or a magnet, or held hydrogen."}, "notes": ["The crystal is taken as perfectly ordered, and any mixing of its elements on one kind of site, as in a solid solution, would usually lower the conductivity, and greatly if their masses differ widely.", "The conductivity is a mean over directions, for the perfect lattice as it is at 0 K, whether or not that survives to this temperature.", "The force constants were fitted to the forces in 40 randomly displaced supercells, with Born charges found by perturbation theory in our DFT code with PBEsol+U, on the crystal as relaxed in that, with a U of 2.8 eV on Cr.", "The strongest bonds set the cubic forces' share, which says little of a loosely held atom.", "The carriers' medians are weighted by the heat that each mode carries, and that of the free path needn't be the product of the other two. These medians follow whichever modes still carry the heat, so more scattering can raise them.", "Branches are counted from the lowest at each wavevector.", "The phonons' mesh has 405 wavevectors, and a listed mode's share of the heat is that of all its equivalent wavevectors together. The modes nearest Γ also stand for the longer waves that the mesh misses, so their shares, and those of the lowest frequencies, depend on the mesh.", "Tunnelling between branches is in the conductivity, and is left out of the shares of the heat and of the medians.", "The 4f levels of Ho, which scatter phonons and hold heat in a real crystal, are left out.", "The heat capacity and the diffusivity too are the vibrations' alone.", "Wavevectors q are in the reciprocal axes of the conventional cell.", "Our tests of these vibrations against measurement had no crystal with a partly filled 4f shell in the core.", "The values leave out spin–orbit coupling.", "The remaining notes are on the crystal's structure and ground state.", "Ho is calculated as trivalent, with its 4f electrons held in the core, so their moment and levels are left out. Its PAW file is pslibrary's, regenerated with an added f projector that was set by agreement with VASP.", "In our tests on oxides, the gap in r²SCAN with a U missed measured ones by 0.5 eV on average, and was about as often too wide as too narrow.", "The ground state's values with spin–orbit coupling are our DFT code's without it, plus the changes that VASP finds in r²SCAN+U, since our DFT code can't add it with our PAW files that hold 4f electrons in the core.", "r²SCAN+U can choose the wrong magnetic order, or give one to a crystal that really has none."], "caution": "The crystal's structure or ground state is in some doubt; see the notes after the results.", "structure": {"cell": {"a": 5.113, "c": 9.656}, "sites": [["Ho", "2b", 0, 0, 0], ["Cr", "2c", "1/3", "2/3", 0.25], ["Te", "2d", "2/3", "1/3", 0.25], ["O", "12i", 0.009, 0.3642, 0.6395]], "relaxed_in": "r²SCAN+U (U = 1 eV on Cr)", "starting_structure": "a calculated one from the Materials Project"}, "values": {"conductivity_W_per_m_K": 5.8, "conductivity_by_axis_W_per_m_K": {"a": 6.1, "b": 6.1, "c": 5.1}, "isotopically_pure_conductivity_W_per_m_K": 5.8, "conductivity_in_100_nm_grains_W_per_m_K": 4.3, "conductivity_by_axis_within_one_100_nm_grain_W_per_m_K": {"a": 4.6, "b": 4.6, "c": 3.7}, "frequency_below_which_heat_is_carried_in_100_nm_grains_cm-1": {"50%": 86, "90%": 323}, "percent_of_heat_by_the_lowest_three_branches_in_100_nm_grains": 55, "lattice_thermal_diffusivity_mm2_per_s": 1.8, "isochoric_heat_capacity_MJ_per_m3_K": 3.12, "heat_carriers": {"median_free_path_nm": 24, "median_speed_km_per_s": 2.9, "median_lifetime_ps": 7.9, "percent_of_heat_capacity_that_carries_half_the_heat": 1.1}, "frequency_below_which_heat_is_carried_cm-1": {"50%": 71, "90%": 255}, "percent_of_heat_by_frequency_cm-1": {"0 to 50": 22, "50 to 100": 49, "100 to 150": 12, "150 to 200": 5, "200 to 250": 2, "250 to 300": 2, "300 to 350": 4, "over 350": 4}, "percent_of_heat_by_branch": {"1": 22, "2": 18, "3": 24, "4": 5, "5": 6, "6": 2, "7 to 54": 23}, "modes_that_carry_the_most_heat": [{"branch": 3, "at": "q = (1/9, 0, 0)", "equivalent_wavevectors": 6, "frequency_cm-1": 56, "speed_km_per_s": 6.4, "lifetime_ps": 18, "percent_of_heat": 7.2}, {"branch": 3, "at": "q = (1/9, 0, 1/5)", "equivalent_wavevectors": 12, "frequency_cm-1": 69, "speed_km_per_s": 6.0, "lifetime_ps": 9.7, "percent_of_heat": 5.7}, {"branch": 1, "at": "q = (1/9, 0, 1/5)", "equivalent_wavevectors": 12, "frequency_cm-1": 35, "speed_km_per_s": 3.1, "lifetime_ps": 34, "percent_of_heat": 5.4}, {"branch": 3, "at": "q = (0, 0, 1/5)", "equivalent_wavevectors": 2, "frequency_cm-1": 38, "speed_km_per_s": 5.4, "lifetime_ps": 48, "percent_of_heat": 4.0}, {"branch": 2, "at": "q = (1/9, 0, 1/5)", "equivalent_wavevectors": 12, "frequency_cm-1": 38, "speed_km_per_s": 3.7, "lifetime_ps": 15, "percent_of_heat": 3.3}, {"branch": 1, "at": "q = (1/9, 0, 0)", "equivalent_wavevectors": 6, "frequency_cm-1": 26, "speed_km_per_s": 3.0, "lifetime_ps": 29, "percent_of_heat": 2.6}, {"branch": 5, "at": "q = (1/9, 0, 2/5)", "equivalent_wavevectors": 12, "frequency_cm-1": 93, "speed_km_per_s": 5.1, "lifetime_ps": 5.7, "percent_of_heat": 1.9}, {"branch": 2, "at": "q = (1/9, 0, 0)", "equivalent_wavevectors": 6, "frequency_cm-1": 34, "speed_km_per_s": 4.0, "lifetime_ps": 12, "percent_of_heat": 1.9}], "heat_capacity_weighted_anharmonic_linewidth_percent_of_frequency": 1.7, "cubic_forces_at_classical_thermal_displacements_percent_of_harmonic": 19, "four_phonon_percent_of_heat_carrying_phonons_scattering": 8, "tunnelling_percent_of_conductivity": 7}, "ground_state": {"method": "r²SCAN+U", "program": "our DFT code", "energy_above_hull_meV_per_atom": 0, "magnetic_order_without_4f_moments": "antiferromagnetic"}, "notes_on_the_results": {"notes": ["The forces are those of the antiferromagnetic state that was calculated, at 0 K. Its spins then have less symmetry than the crystal, so the fit averages the force constants over their domains, and misses the harmonic forces by 0.9%. Heat that the spins carry is left out, and so is their scattering of phonons. That scattering would lower the lattice's part, above all where the spins are disordered. In our test at 300 K, MnF₂, MnO and MnTe, and NiO and Fe₂O₃ with a U, came out at 0.7 to 1.4 times their measured conductivities, but Cr₂O₃ at 3.4 times.", "The conductivity would be 8% higher without four-phonon scattering, and unchanged in the relaxation-time approximation.", "Our own correction for the longest sound waves, which phono3py's mesh samples poorly, gives 12% of the conductivity.", "The grains' walls are taken to scatter every phonon. The conductivity in grains includes 0.40 W/(m K) of tunnelling, which was calculated again with the walls' scattering added to the modes' widths. The values by axis within one grain include tunnelling.", "Tunnelling isn't calculated again for the mean values without four-phonon scattering and with one isotope of each element, but is held at 0.40 W/(m K).", "By the fitted force constants, the lowest optical mode at Γ is 107 cm⁻¹, moving the atoms mostly perpendicular to c, with 99% of its kinetic energy on Ho; and the lowest mode of the waves that double the cell, at M, is 57 cm⁻¹, moving the atoms mostly perpendicular to c, with 65% of its kinetic energy on Ho and 19% on Te. A mode can be low because its atoms are heavy, so these shares needn't show which atom is held most loosely.", "A separate calculation of its harmonic spectrum, by frozen waves, found no imaginary mode at its own wavevectors.", "The remaining notes are on the crystal's structure and ground state.", "Learned potentials relaxed some other structures of this formula and put them higher, and DFT didn't calculate them, so one may still be lower."]}, "run_times": {"this_property": ["Drawing of randomly displaced supercells: 3 s on 4 vCPUs (AMD EPYC).", "Our DFT code, r²SCAN+U single point, 44 runs (spin-polarised): from 28 s (108 atoms, 3 k-points) to 2.0 min (144 atoms, 4 k-points) on 16 vCPUs, summing to 41 min.", "Our DFT code, PBEsol+U single point (36 atoms, 24 k-points, spin-polarised): 53 s on 4 vCPUs (AMD EPYC).", "Our DFT code, PBEsol+U single point (36 atoms, 90 k-points, spin-polarised): 42 s on 16 vCPUs (AMD EPYC).", "Our DFT code, PBEsol+U relaxation (36 atoms, 24 k-points, spin-polarised, 5 steps): 84 s on 16 vCPUs (AMD EPYC).", "Our DFT code, PBEsol+U single point with band energies, 3 runs (36 atoms, 90 k-points, spin-polarised): from 50 s (bands at 16 k-points) to 56 s (bands at 47 k-points) on 16 vCPUs (AMD EPYC), summing to 2.6 min.", "Our DFT code, PBEsol+U DFPT permittivity and Born charges with their ground state (36 atoms, 45 k-points, 96-point k-mesh for the field's response in a reduced basis, spin-polarised): 12 min on 16 vCPUs (AMD EPYC).", "phono3py and FourPhonon, phonon Boltzmann transport with three-phonon scattering and randomly sampled four-phonon processes, after a fit of force constants to given forces (18 atoms, 405 three-phonon q-points): 2.8 min on 16 vCPUs (AMD EPYC).", "Together these used 16 vCPU-hours."]}}